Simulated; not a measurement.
{"formula": "TaI2Br5", "space_group": "I4mm", "property": "relaxed structure and formation energy", "method": {"name": "r²SCAN+rVV10", "program": "our DFT code", "known_error": "On crystals of molecules or chains in our tests, it missed measured formation enthalpies by 0.07 eV per atom and volumes by 3% on average. Its competing phases and elements may have used any of our builds. Put on one zero, their energies agreed within 0.13 meV per atom in nine of ten, but about one magnetic run in fifty ended in another state."}, "notes": ["The values with spin–orbit coupling rest on a further run, with no atom moved and the spins started along c. All the others leave it out. In our tests on six compounds, our DFT code and VASP differed by 0.01 eV per atom on average in the coupling's effect on the formation energy.", "The hull is built from a list of measured and predicted phases of these elements, in the same method. Most of those were relaxed by a learned potential and then loosely by DFT, which in a few left the potential's cell as it was.", "In our tests the cohesive energies of 22 transition metals missed by 0.4 eV per atom on average, and a compound carries its elements' errors in proportion.", "The states at the Fermi level are averaged over about 0.1 eV.", "A label such as Br1 counts that element's sites, in the structure's order.", "The formation energy is relative to bcc Ta, solid I₂ and solid Br₂.", "Our list of phases has no other structure of this formula, so none was compared.", "Without a U, r²SCAN+rVV10 can turn an insulating oxide or halide with moments into a metal.", "r²SCAN+rVV10 can give a metal moments that are too large, or that the real one lacks, and can choose the wrong order."], "caution": "Some of these results are doubtful; see the notes after them.", "values": {"formation_energy_eV_per_atom": -0.671, "energy_above_hull_meV_per_atom": 117, "cohesive_energy_eV_per_atom": 3.0, "band_gap_eV": 0.0, "states_at_fermi_level_per_eV_per_atom": 0.43, "unenhanced_sommerfeld_coefficient_mJ_per_K2_per_mol_of_atoms": 1.02, "density_g_per_cm3": 4.6, "volume_Å3_per_atom": 37.65, "magnetic_order": "ferromagnetic", "kind_of_order_is_decided_in_this_method": false, "net_moment_μB_per_formula_unit": 0.55, "formation_energy_with_spin_orbit_eV_per_atom": -0.683, "band_gap_with_spin_orbit_eV": 0.0, "states_at_fermi_level_with_spin_orbit_per_eV_per_atom": 0.39, "dimensions_of_bonding": 1, "is_polar": true, "nearest_neighbours_Å": {"Ta–Br": 2.37, "I–I": 2.96}, "neighbours": {"Ta": "5 Br (1 at 2.37 and 4 at 2.46 Å) [TaBr₅ square pyramid]", "I": "2 I at 2.96 Å (180° apart)", "Br1": "1 Ta at 2.37 Å", "Br2": "1 Ta at 2.46 Å"}, "lowest_mixture_of_other_formulas": [{"formula": "TaBr5", "space_group": "Pnma", "share_of_atoms": 0.75, "formation_energy_eV_per_atom": -1.05, "structure_is_from": "the Materials Project"}, {"formula": "I2", "share_of_atoms": 0.25}], "energy_above_that_mixture_meV_per_atom": 117}, "structure": {"cell": {"a": 10.091, "c": 5.916}, "sites": [["Ta", "2a", 0, 0, 0], ["I", "4b", 0, 0.5, 0.1735], ["Br", "2a", 0, 0, 0.4012], ["Br", "8c", 0.168, 0.168, 0.906]], "relaxed_in": "r²SCAN+rVV10", "before_relaxation": {"source": "a calculated one from the Alexandria database", "space_group": "I4mm", "cell": {"a": 11.411, "c": 6.016}, "sites": [["Ta", "2a", 0, 0, 0], ["I", "4b", 0, 0.5, 0.1659], ["Br", "2a", 0, 0, 0.3962], ["Br", "8c", 0.1497, 0.1497, 0.9064]]}}, "notes_on_the_results": {"notes": ["DFT reaches this structure both by itself and after a learned potential has taken the relaxation's first steps. No distortion of lower symmetry was looked for, except any that an order of spins or orbitals brings, so the crystal may be unstable against one.", "The strongest bonds, judged by their lengths, form chains and separate TaBr₅ groups, and the shortest contact between those is Ta–Br at 3.54 Å. That joins two of one kind of part, and not parts of different kinds.", "The magnetic order is undecided, since the lowest states are too close to rank with confidence."]}, "run_times": {"relaxation_and_ground_state": ["The learned potential PET-MAD, first guess at the structure, which DFT may not use (8 atoms): 11 s on 4 vCPUs (AMD EPYC).", "Our DFT code, r²SCAN+rVV10 single point, 12 runs: from 5 s (8 atoms, 81 k-points, light settings) to 21 s (16 atoms, 24 k-points, spin-polarised, light settings) on 4 vCPUs (AMD EPYC), summing to 2.0 min.", "Our DFT code, r²SCAN+rVV10 single point, 7 runs (16 atoms, spin-polarised, light settings): from 6 s to 19 s (both of those: 48 k-points) on 16 vCPUs (AMD EPYC), summing to 78 s.", "Our DFT code, r²SCAN+rVV10 relaxation, 5 runs (8 atoms): from 4 s (45 k-points, spin-polarised, 2 steps) to 16 s (160 k-points, spin-polarised, 7 steps) on 16 vCPUs (AMD EPYC), summing to 48 s.", "Our DFT code, r²SCAN+rVV10 single point with band energies (8 atoms, 320 k-points, bands at 84 k-points, spin-polarised): 12 s on 16 vCPUs (AMD EPYC).", "Our DFT code, r²SCAN+rVV10 single point with density of states (8 atoms, 81 k-points, 648-point k-mesh for the density of states, spin-polarised): 10 s on 16 vCPUs (AMD EPYC).", "Our DFT code, r²SCAN+rVV10+SOC single point with density of states (8 atoms, 81 k-points, 648-point k-mesh for the density of states): 18 s on 16 vCPUs (AMD EPYC).", "Together these used 53 vCPU-minutes."]}}